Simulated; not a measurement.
{"formula": "FePt3Zn2", "space_group": "P4/mmm", "property": "magnetic moments under pressure", "method": {"name": "r²SCAN, from cells of slightly less and more volume with the shape and atoms relaxed, at 0 K", "program": "dft", "known_error": "In our tests of r²SCAN on three strongly magnetic metals, the net moment's fall with pressure was within 12% of the measured one in two of them, but three times too small in YFe₂, and in 29 crystals whose d ln m/d ln V was 1 or more, another meta-GGA found no magnetic order in half, and typically differed by a factor of two in the rest."}, "notes": ["The values leave out spin–orbit coupling.", "The remaining notes are on the crystal's structure and ground state.", "r²SCAN puts the magnetic metals Cr, Fe and Co too low in energy beside many of their compounds, so one that has been made can seem unstable, most of all where that element is among its competing phases.", "r²SCAN can give a metal moments that are too large, or that the real one lacks, and can choose the wrong order."], "caution": "Some of these results are doubtful; see the notes after them.", "structure": {"cell": {"a": 3.157, "c": 8.545}, "sites": [["Fe", "1a", 0, 0, 0], ["Pt", "1d", 0.5, 0.5, 0.5], ["Pt", "2h", 0.5, 0.5, 0.1646], ["Zn", "2g", 0, 0, 0.3331]], "relaxed_in": "r²SCAN", "starting_structure": "a calculated one from the Alexandria database"}, "values": {"log_moment_slope_with_log_volume": 0.3, "hydrostatic_bulk_modulus_GPa": 197}, "ground_state": {"method": "r²SCAN", "program": "dft", "energy_above_hull_meV_per_atom": 53, "magnetic_order": "ferromagnetic", "kind_of_order_is_decided_in_this_method": false}, "notes_on_the_results": {"notes": ["With 2% less and more volume (steps of 0.02 in ln V), and the shape and atoms relaxed, in the same magnetic order, the pressure changes by +4.15 and −3.75 GPa, which is a bulk modulus of 197 GPa. Each 1% of volume changes a by 0.37% and c by 0.26%.", "The integral of the spin density's size, which is 0.70 μB per atom, changes by −0.61% when squeezed and by +0.58% when stretched, so d ln m/d ln V is 0.30. The net moment changes by −0.013 and +0.011 μB per formula unit.", "In this method a strain lowers the structure's energy, so it is mechanically unstable, and these results are for it with its symmetry kept.", "The remaining notes are on the crystal's structure and ground state.", "The magnetic order is undecided, since the lowest states are too close to rank with confidence."]}, "run_times": {"this_property": ["r²SCAN relaxation in a fixed cell, 5 runs (6 atoms, 968 k-points, spin-polarised): from 9 s to 15 s (both of those: 3 steps) on 16 vCPUs, summing to 61 s."]}}